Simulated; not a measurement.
{"formula": "K3LaNd2O6", "space_group": "C2/m", "property": "refractive index and optical absorption", "method": {"name": "r²SCAN by independent particles, moved to HSE06's gap, without excitons, local fields, phonons or spin–orbit coupling", "program": "our DFT code", "known_error": "We have no test with 4f electrons held in the core, and in our tests on 54 other crystals with direct gaps over 1.2 eV, it missed the refractive index measured below the gap by 3% on average."}, "notes": ["The 4f electrons of Nd are held in the core, so every transition from or to them is missing, and the real crystal can absorb light below these onsets. r²SCAN misplaces the f levels of La, so the transitions from or to them are unreliable.", "Coordinates of k are in the reciprocal axes of the conventional cell.", "The remaining notes are on the crystal's structure and ground state.", "Nd is calculated as trivalent, with its 4f electrons held in the core, so their moment and levels are left out. Its PAW file is pslibrary's, regenerated with an added f projector that was set by agreement with VASP.", "The gap in r²SCAN is usually too narrow, but the 4f levels that are left out, above all Pr's and Tb's, can really lie inside a wide gap, and make the real one narrower still."], "structure": {"cell": {"a": 16.337, "b": 3.653, "c": 7.53, "beta": 105.67}, "sites": [["K", "2a", 0, 0, 0], ["K", "4i", 0.3326, 0, 0.6665], ["La", "2c", 0, 0, 0.5], ["Nd", "4i", 0.3325, 0, 0.1644], ["O", "4i", 0.1559, 0, 0.619], ["O", "4i", 0.1796, 0, 0.0525], ["O", "4i", 0.4857, 0, 0.2779]], "relaxed_in": "r²SCAN", "starting_structure": "a calculated one from the Alexandria database"}, "values": {"refractive_index_at_long_wavelengths": 1.84, "electronic_permittivity": 3.38, "refractive_index_at_589_nm": 1.87, "refractive_index_at_589_nm_by_polarisation": {"at 34° from c": 1.8, "along b": 1.9, "at 49° from a": 1.9}, "birefringence_at_long_wavelengths": 0.094, "birefringence_at_589_nm": 0.102, "abbe_number": 36, "onset_of_direct_absorption_at_1_per_μm_eV": 5.2, "onset_above_band_gap_eV": 0.05, "onset_of_direct_absorption_at_10_per_μm_eV": 5.51, "direct_absorption_at_589_nm_per_μm": 0, "efficiency_of_an_ideal_solar_cell_0.5_μm_thick_by_direct_absorption_percent": 0.0}, "ground_state": {"method": "r²SCAN", "program": "our DFT code", "energy_above_hull_meV_per_atom": 1, "magnetic_order_without_4f_moments": "none"}, "notes_on_the_results": {"notes": ["Every transition is moved up by 1.03 eV, which makes the least direct gap 5.15 eV, as in HSE06. That is also its band gap.", "The transition across r²SCAN's least direct gap, at the zone-boundary point k = (0.5, 0.5, 0), is weak: its Kane energy 2|p|²/m is 0.62 eV, as a mean over polarisations. The first transition at that point whose mean Kane energy is 1 eV or more lies 2.39 eV higher.", "Some polarisation reaches 1 per μm at 5.17 eV, and at 5.34 eV all of them do, a spread of 0.17 eV. The first polarisation lies at 47° from a and the last at 33° from a, 80° apart.", "Up to 12 eV, the mean ε₂, smoothed by 0.1 eV, has peaks of 4.1 at 7.7 eV and 4.5 at 10.3 eV.", "The onsets share the error of HSE06's gap. In our tests on crystals other than halides to which it gave 4 to 6 eV, HSE06 missed 14 measured band gaps by 0.4 eV on average, nearly always too narrow, and 28 edges of absorption by as much, either way."]}, "run_times": {"this_property": ["Our DFT code, HSE06 single point with band energies (12 atoms, 30 k-points, bands at 5 k-points): 38 s on 16 vCPUs (AMD EPYC).", "Our DFT code, r²SCAN single point with independent-particle optics, 2 runs (12 atoms, 96 k-points): 25 s (1 k-point for the optics, 46 empty bands) and 11 min (66 empty bands, k·p interpolation between the k-points) on 4 vCPUs (Intel Xeon).", "Together these used 56 vCPU-minutes."]}}